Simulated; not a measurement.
{"formula": "GdYCBr2", "space_group": "P3m1", "property": "refractive index and optical absorption", "method": {"name": "r²SCAN+rVV10 by independent particles, moved to HSE06's gap, without excitons, local fields, phonons or spin–orbit coupling", "program": "dft", "known_error": "We have no test on magnets, and in our tests on 54 other crystals with direct gaps over 1.2 eV, it missed the refractive index measured below the gap by 3% on average."}, "notes": ["In a magnet one shift for all transitions is crude, and those within an ion's own shell, which colour many such crystals, are missing. Local fields would lower the index and the absorption most for light polarised perpendicular to its layers. In our tests on four layered semiconductors, that index less the one within the layers was 0.2 to 0.6 too high, so a large birefringence may be half the real one, and a small one many times too small or of the wrong sign. r²SCAN+rVV10 misplaces the f levels of Gd, so the transitions from or to them are unreliable.", "The onsets share the error of HSE06's gap. In our tests on 150 semiconductors to which it gave 1 to 4 eV, HSE06 missed the measured gap by 0.3 eV on average, and was up to about 1 eV too narrow in ionic ones.", "The remaining notes are on the crystal's structure and ground state.", "r²SCAN+rVV10 can choose the wrong magnetic order, or give one to a crystal that really has none."], "caution": "The crystal's structure or ground state is in some doubt; see the notes after the results.", "structure": {"cell": {"a": 3.771, "c": 9.76}, "sites": [["Gd", "1a", 0, 0, 0], ["Y", "1b", "1/3", "2/3", 0.2758], ["C", "1c", "2/3", "1/3", 0.1389], ["Br", "1a", 0, 0, 0.4711], ["Br", "1b", "1/3", "2/3", 0.8002]], "relaxed_in": "r²SCAN+rVV10", "starting_structure": "a calculated one from the Open Quantum Materials Database"}, "values": {"refractive_index_at_long_wavelengths": 2.66, "electronic_permittivity": 7.06, "refractive_index_at_589_nm": 2.51, "refractive_index_at_589_nm_by_polarisation": {"across c": 2.49, "along c": 2.66}, "birefringence_at_long_wavelengths": 0.329, "birefringence_at_589_nm": 0.167, "abbe_number": null, "onset_of_direct_absorption_at_1_per_μm_eV": 1.35, "onset_above_band_gap_eV": 0.09, "onset_of_direct_absorption_at_10_per_μm_eV": 1.43, "direct_absorption_at_589_nm_per_μm": 17, "efficiency_of_an_ideal_solar_cell_0.5_μm_thick_by_direct_absorption_percent": 30.6}, "ground_state": {"method": "r²SCAN+rVV10", "program": "dft", "energy_above_hull_meV_per_atom": 8, "magnetic_order": "ferromagnetic", "kind_of_order_is_decided_in_this_method": false}, "notes_on_the_results": {"notes": ["Every transition is moved up by 0.45 eV, which makes the least direct gap 1.35 eV, as in HSE06. The band gap in HSE06 is 1.25 eV, and without phonons nothing is absorbed between the two.", "The transition across r²SCAN+rVV10's least direct gap, at M, is allowed: its Kane energy 2|p|²/m is 1.07 eV, as a mean over polarisations (1.6 across c and 0.00 along c).", "Some polarisation reaches 1 per μm at 1.35 eV, and at 1.63 eV all of them do, a spread of 0.28 eV. By axis, it is first reached at 1.35 eV across c and 1.63 eV along c.", "Up to 8 eV, the mean ε₂, smoothed by 0.1 eV, has peaks of 4.6 at 1.9 eV, 4.1 at 3.0 eV and 6.0 at 6.6 eV.", "Light of 589 nm lies above the direct gap, so the index there is the real part of a complex one, which we haven't tested and which can change fast with the wavelength. The mean index doesn't rise from 656 nm to 486, where it is 2.81 and 2.52, so it has no Abbe number.", "Sunlight (AM1.5G) offers 37.4 mA/cm² above the band gap of 1.25 eV, of which a film 500 nm thick on a mirror, with no reflection at its front, absorbs 34.7 by direct transitions. With only the radiative loss of a perfect absorber with that gap, a film's efficiency would be 30.6%.", "The remaining notes are on the crystal's structure and ground state.", "The magnetic order is undecided, since the lowest states are too close to rank with confidence.", "The gap depends on the order: in r²SCAN+rVV10 and on the same k-points, another state, with opposed spins and no net moment, has a gap that is 0.06 eV wider.", "At its size, the gap in r²SCAN+rVV10 is typically 20 to 40% too narrow, by our tests, and can be under half the real one."]}, "run_times": {"this_property": ["HSE06 single point with band energies (5 atoms, 72 k-points, bands at 1 k-point, spin-polarised): 13 s on 16 vCPUs (AMD EPYC).", "PBEsol+U single point (5 atoms, 36 k-points, spin-polarised): 10 s on 4 vCPUs (Intel Xeon).", "HSE06 single point (5 atoms, 72 k-points, spin-polarised): 11 s on 16 vCPUs (AMD EPYC).", "r²SCAN+rVV10 single point with independent-particle optics (5 atoms, 576 k-points, 67 bands, k·p interpolation between the k-points, spin-polarised): 2.0 min on 4 vCPUs (Intel Xeon).", "r²SCAN+rVV10 single point with independent-particle optics (5 atoms, 576 k-points, 1 k-point for the optics, 26 empty bands, spin-polarised): 2.1 min on 4 vCPUs (Intel Xeon).", "Together these used 23 vCPU-minutes."]}}